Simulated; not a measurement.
{"formula": "Ni4CuZn", "space_group": "Cmmm", "property": "magnetocrystalline anisotropy and orbital moments", "method": {"name": "r²SCAN with spin–orbit coupling, in the projected form, by second variation, summed by tetrahedra", "program": "dft", "known_error": "On 20 ferromagnetic metals in our tests, given their measured structures and orders, it had the measured easy direction for 16 and the anisotropy constant within a factor of two for 10, but another order can reverse its sign. r²SCAN has no unique form for spins that can tilt. On 60 random magnets with small cells, in the DFT code but with smearing, older PAW data and coarser k-meshes, the spin–orbit part in its multicollinear form, which we trust less, differed from the projected form's by a median of 21%, and had the other sign for 6. In the projected form, second variation came within 10% of self-consistent runs for 56 of the 58 of those that had both."}, "notes": ["The anisotropy is for 0 K, and includes the dipolar energy. We haven't tested the orbital moments against measurements.", "The remaining notes are on the crystal's structure and ground state.", "r²SCAN can give a metal moments that are too large, or that the real one lacks, and can choose the wrong order."], "caution": "The crystal's structure or ground state is in some doubt; see the notes after the results.", "structure": {"cell": {"a": 3.546, "b": 10.508, "c": 3.547}, "sites": [["Ni", "4i", 0, 0.3284, 0], ["Ni", "4j", 0, 0.171, 0.5], ["Cu", "2a", 0, 0, 0], ["Zn", "2c", 0.5, 0, 0.5]], "relaxed_in": "r²SCAN", "starting_structure": "a calculated one from the Alexandria database"}, "values": {"anisotropy_constant_MJ_per_m3": 0.46, "anisotropy_energy_meV_per_magnetic_atom": 0.047, "easy_axis": "b", "hard_axis": "a", "direction_is_clear_of_the_k_point_error": false, "orbital_moments_μB": {"spins along b": {"Ni1": 0.046, "Ni2": 0.048}, "spins along c": {"Ni1": 0.049, "Ni2": 0.048}}}, "ground_state": {"method": "r²SCAN", "program": "dft", "energy_above_hull_meV_per_atom": 35, "magnetic_order": "antiferromagnetic", "kind_of_order_is_decided_in_this_method": false}, "notes_on_the_results": {"notes": ["In the calculated order, spins are parallel out to 3.55 Å, and opposed in all of the Ni2–Ni2 pairs at 3.59 Å and in all of the Ni1–Ni1 pairs at 3.61 Å. An element's sites are numbered as they come in the structure. The real crystal's pattern can be another.", "Spin–orbit coupling is added to the collinear state by second variation. In r²SCAN the spin moments within atomic spheres are Ni1 ±0.62, Ni2 ±0.61 μB.", "The easiest direction comes out as b. Spins along c cost 0.047 meV per magnetic atom more, and along a, the hardest, 0.078. The barrier between the first two is K = 0.46 MJ/m³, to within about 0.32 from the k-points and how they are summed. K is too near its error, so which direction is easier isn't settled.", "In meV per magnetic atom, the energy along c less that along b is made of −0.0100 from spin–orbit coupling in second variation with smearing, +0.0657 from removing the smearing and −0.0086 from the dipolar fields between the atoms (without a sample's shape). Half the change in each element's spin–orbit energy is Ni −0.0205, Cu +0.0064, Zn +0.0027. That splits what two elements cause together equally between them, and would add up to the first part if second order were exact. The shares leave out what removing the smearing adds, so they are at best a rough guide to which element causes the anisotropy.", "Orbital moments are means over a site's atoms, projected on orthogonalised (Löwdin) atomic orbitals, in second variation, and positive where parallel to the atom's spin.", "The dipolar part is summed over the spin density of the run without spin–orbit coupling. It leaves out each atom's field on itself, taking an atom to be all the points that lie nearest to it.", "In its projected form, r²SCAN sees the spin density only along the direction that is being tested, so a tilt of the spins away from that direction has no exchange field.", "The finest k-mesh has 8,748 points. The directions' energies are summed on it by tetrahedra, which have no smearing but converge more slowly with the k-mesh. The density, the spin and orbital moments and the elements' shares have a Gaussian smearing of 0.1 eV. The PAW data and the cutoff, of 528 eV, are the defaults of the DFT code.", "The remaining notes are on the crystal's structure and ground state.", "The magnetic order is undecided, since the lowest states are too close to rank with confidence."]}, "run_times": {"this_property": ["r²SCAN single point (12 atoms, 324 k-points, spin-polarised): 36 s on 8 vCPUs (Intel Xeon).", "NumPy and SciPy, dipolar sum over the spin density: 5 s on 8 vCPUs (Intel Xeon).", "r²SCAN single point with force-theorem magnetic anisotropy, continued from the converged state, 2 runs (12 atoms, 324 k-points, spin-polarised): 4.9 min (2,592-point k-mesh for the non-self-consistent bands) and 12 min (8,748-point k-mesh for the non-self-consistent bands) on 8 vCPUs (Intel Xeon).", "Together these used 2.4 vCPU-hours."]}}